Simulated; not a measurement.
{"series": "The ions of Ru(C4H6)L (L neutral), in the gas", "what_changes": "the ligand L", "about": "These values are gathered from the members' own records, and the series may have further members that aren't given here. A pair of members is compared in the methods that have both. The methods disagree on it if two put it in opposite orders, each by more than any stated margin, and it's otherwise too close to tell if one is within that margin. Signs are counted likewise. A percentage is null where the mean size is within the margin. Agreement between methods doesn't show that they're right.", "quantities": [{"quantity": "the vertical ionisation energy, in eV", "methods_and_checks": ["Single points in PySCF, in a triple-zeta basis with diffuse functions (quadruple zeta for CCSD(T)), on ωB97X-D3(BJ) structures, with a shared spin–orbit shift and, unless the value is vertical, zero-point energy. A member may never have been made. The check that follows covers only the members that are marked as within it. On 24 measured vertical ionisation energies of transition metals' compounds (d⁰ and d¹⁰ halides and oxides, metallocenes and two carbonyls), ωB97M-V is off by a mean of 0.22 eV (2.3%), which passes the limit of 5% that was set beforehand, as do its trends."], "members": [{"member": "Ru(C6H6)(C4H6) (L = C6H6, benzene)", "ωB97M-V": 6.83, "PBE0-D3(BJ)": 6.83, "r²SCAN-D4": 6.86, "B2GP-PLYP-D3(BJ)": 7.18}, {"member": "Ru(PhEt)(C4H6) (L = PhEt, ethylbenzene)", "ωB97M-V": 6.74, "PBE0-D3(BJ)": 6.72, "r²SCAN-D4": 6.76, "B2GP-PLYP-D3(BJ)": 7.07}, {"member": "Ru(C4H6)(CO) (L = CO, carbonyl)", "ωB97M-V": 7.58, "PBE0-D3(BJ)": 7.58, "r²SCAN-D4": 7.59, "B2GP-PLYP-D3(BJ)": 7.73, "CCSD(T)": 7.68}], "agreement": {"margin": 0.05, "all methods": {"on_each_member's_sign": {"agree": 3, "disagree": 0}, "on_each_pair's_order": {"agree": 3, "disagree": 0}}, "PBE0-D3(BJ) against ωB97M-V": {"on_each_member's_sign": {"agree": 3, "disagree": 0}, "on_each_pair's_order": {"agree": 3, "disagree": 0}, "mean_difference": -0.00667, "mean_absolute_difference_as_percent_of_the_mean_size": 0.1, "mean_absolute_difference_in_changes_between_members_as_percent_of_their_mean_size": 2.4}, "r²SCAN-D4 against ωB97M-V": {"on_each_member's_sign": {"agree": 3, "disagree": 0}, "on_each_pair's_order": {"agree": 3, "disagree": 0}, "mean_difference": 0.02, "mean_absolute_difference_as_percent_of_the_mean_size": 0.3, "mean_absolute_difference_in_changes_between_members_as_percent_of_their_mean_size": 2.4}, "B2GP-PLYP-D3(BJ) against ωB97M-V": {"on_each_member's_sign": {"agree": 3, "disagree": 0}, "on_each_pair's_order": {"agree": 3, "disagree": 0}, "mean_difference": 0.277, "mean_absolute_difference_as_percent_of_the_mean_size": 3.9, "mean_absolute_difference_in_changes_between_members_as_percent_of_their_mean_size": 23.8}}}, {"quantity": "the adiabatic ionisation energy, in eV", "methods_and_checks": ["Single points in PySCF, in a triple-zeta basis with diffuse functions (quadruple zeta for CCSD(T)), on ωB97X-D3(BJ) structures, with a shared spin–orbit shift and, unless the value is vertical, zero-point energy. A member may never have been made. Each ion has the lowest form that any start reached. Other isomers weren't searched for, and may lie lower. The check that follows covers only the members that are marked as within it. On 23 measured adiabatic ionisation energies of transition metals' compounds (small oxides, carbonyls, Cp compounds and three monofluorides), ωB97M-V is off by a mean of 0.22 eV (2.9%), which passes the limit of 5% that was set beforehand, as do its trends."], "members": [{"member": "Ru(C6H6)(C4H6) (L = C6H6, benzene)", "ωB97M-V": 6.26, "PBE0-D3(BJ)": 6.3, "r²SCAN-D4": 6.34, "B2GP-PLYP-D3(BJ)": 6.63}, {"member": "Ru(PhEt)(C4H6) (L = PhEt, ethylbenzene)", "ωB97M-V": 6.14, "PBE0-D3(BJ)": 6.16, "r²SCAN-D4": 6.19, "B2GP-PLYP-D3(BJ)": 6.48}, {"member": "Ru(C4H6)(CO) (L = CO, carbonyl)", "ωB97M-V": 6.91, "PBE0-D3(BJ)": 7.02, "r²SCAN-D4": 7.11, "B2GP-PLYP-D3(BJ)": 7.22, "CCSD(T)": 7.14}], "agreement": {"margin": 0.05, "all methods": {"on_each_member's_sign": {"agree": 3, "disagree": 0}, "on_each_pair's_order": {"agree": 3, "disagree": 0}}, "PBE0-D3(BJ) against ωB97M-V": {"on_each_member's_sign": {"agree": 3, "disagree": 0}, "on_each_pair's_order": {"agree": 3, "disagree": 0}, "mean_difference": 0.0567, "mean_absolute_difference_as_percent_of_the_mean_size": 0.9, "mean_absolute_difference_in_changes_between_members_as_percent_of_their_mean_size": 11.7}, "r²SCAN-D4 against ωB97M-V": {"on_each_member's_sign": {"agree": 3, "disagree": 0}, "on_each_pair's_order": {"agree": 3, "disagree": 0}, "mean_difference": 0.11, "mean_absolute_difference_as_percent_of_the_mean_size": 1.7, "mean_absolute_difference_in_changes_between_members_as_percent_of_their_mean_size": 19.5}, "B2GP-PLYP-D3(BJ) against ωB97M-V": {"on_each_member's_sign": {"agree": 3, "disagree": 0}, "on_each_pair's_order": {"agree": 3, "disagree": 0}, "mean_difference": 0.34, "mean_absolute_difference_as_percent_of_the_mean_size": 5.3, "mean_absolute_difference_in_changes_between_members_as_percent_of_their_mean_size": 7.8}}}, {"quantity": "the adiabatic electron affinity, in eV", "methods_and_checks": ["Single points in PySCF, in a triple-zeta basis with diffuse functions (quadruple zeta for CCSD(T)), on ωB97X-D3(BJ) structures, with a shared spin–orbit shift and, unless the value is vertical, zero-point energy. A member may never have been made. Each ion has the lowest form that any start reached. Other isomers weren't searched for, and may lie lower. The check that follows covers only the members that are marked as within it. On 36 measured adiabatic electron affinities of transition metals' compounds (mostly oxides and carbonyls, with only two halides), ωB97M-V is off by a mean of 0.20 eV (9.8%), which passes the limit of 12% that was set beforehand, as do its trends."], "members": [{"member": "Ru(C6H6)(C4H6) (L = C6H6, benzene)", "note": "In ωB97M-V the anion lies above the neutral and a free electron, so it's at best metastable.", "ωB97M-V": -0.63, "PBE0-D3(BJ)": -0.54, "r²SCAN-D4": -0.42, "B2GP-PLYP-D3(BJ)": -0.74}, {"member": "Ru(PhEt)(C4H6) (L = PhEt, ethylbenzene)", "note": "In ωB97M-V the anion lies above the neutral and a free electron, so it's at best metastable.", "ωB97M-V": -0.64, "PBE0-D3(BJ)": -0.54, "r²SCAN-D4": -0.41, "B2GP-PLYP-D3(BJ)": -0.72}, {"member": "Ru(C4H6)(CO) (L = CO, carbonyl)", "ωB97M-V": 0.84, "PBE0-D3(BJ)": 0.93, "r²SCAN-D4": 1.01, "B2GP-PLYP-D3(BJ)": 0.97, "CCSD(T)": 0.95}], "agreement": {"margin": 0.05, "all methods": {"on_each_member's_sign": {"agree": 3, "disagree": 0}, "on_each_pair's_order": {"agree": 2, "disagree": 0, "too_close_to_tell": 1}}, "PBE0-D3(BJ) against ωB97M-V": {"on_each_member's_sign": {"agree": 3, "disagree": 0}, "on_each_pair's_order": {"agree": 2, "disagree": 0, "too_close_to_tell": 1}, "mean_difference": 0.0933, "mean_absolute_difference_as_percent_of_the_mean_size": 13.3, "mean_absolute_difference_in_changes_between_members_as_percent_of_their_mean_size": 0.7}, "r²SCAN-D4 against ωB97M-V": {"on_each_member's_sign": {"agree": 3, "disagree": 0}, "on_each_pair's_order": {"agree": 2, "disagree": 0, "too_close_to_tell": 1}, "mean_difference": 0.203, "mean_absolute_difference_as_percent_of_the_mean_size": 28.9, "mean_absolute_difference_in_changes_between_members_as_percent_of_their_mean_size": 4.1}, "B2GP-PLYP-D3(BJ) against ωB97M-V": {"on_each_member's_sign": {"agree": 3, "disagree": 0}, "on_each_pair's_order": {"agree": 2, "disagree": 0, "too_close_to_tell": 1}, "mean_difference": -0.02, "mean_absolute_difference_as_percent_of_the_mean_size": 15.2, "mean_absolute_difference_in_changes_between_members_as_percent_of_their_mean_size": 16.2}}}, {"quantity": "the peak of the total cross section for ionisation by electrons, in Å²", "methods_and_checks": ["The binary-encounter-Bethe (BEB) model, on PySCF's Hartree–Fock orbitals with its threshold moved to DFT's ionisation energy, or on G₀W₀'s levels from ωB97X-D3(BJ). Both have core potentials beyond Ne. On 1 measured peak cross section of a transition metal's compound, BEB on Hartree–Fock's levels is off by 0.30 Å² (2.0%), but that is too few to judge."], "members": [{"member": "Ru(C6H6)(C4H6) (L = C6H6, benzene)", "BEB on Hartree–Fock's levels": 28.5, "BEB on G₀W₀'s levels": 33.7}, {"member": "Ru(PhEt)(C4H6) (L = PhEt, ethylbenzene)", "BEB on Hartree–Fock's levels": 33.6, "BEB on G₀W₀'s levels": 39.7}, {"member": "Ru(C4H6)(CO) (L = CO, carbonyl)", "BEB on Hartree–Fock's levels": 18.5, "BEB on G₀W₀'s levels": 21.2}], "agreement": {"BEB on G₀W₀'s levels against BEB on Hartree–Fock's levels": {"on_each_member's_sign": {"agree": 3, "disagree": 0}, "on_each_pair's_order": {"agree": 3, "disagree": 0}, "mean_difference": 4.67, "mean_absolute_difference_as_percent_of_the_mean_size": 17.4, "mean_absolute_difference_in_changes_between_members_as_percent_of_their_mean_size": 22.5}}}, {"quantity": "the mean static electronic polarisability, in Å³", "methods_and_checks": ["ωB97M-V without its VV10 term, in PySCF, with all electrons in x2c-TZVPPall and diffuse functions. The polarisability is the electronic part alone, from the dipole in small static fields. The check that follows covers only the members that are marked as within it. On 16 measured polarisabilities (of hydrides, halides, three metallocenes and OsO4), ωB97M-V is off by a mean of 0.31 Å³ (3.6%), which passes the limit of 6% that was set beforehand, as do its trends."], "members": [{"member": "Ru(C6H6)(C4H6) (L = C6H6, benzene)", "ωB97M-V": 21.0}, {"member": "Ru(PhEt)(C4H6) (L = PhEt, ethylbenzene)", "ωB97M-V": 24.5}, {"member": "Ru(C4H6)(CO) (L = CO, carbonyl)", "ωB97M-V": 14.5}]}]}